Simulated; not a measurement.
{"material": "amorphous AlTaO₄ on Ge₇Sn", "family": "amorphous insulators on silicon, germanium and other cubic channels", "design": {"channel": "Ge7Sn", "host": "Al", "guest": "Ta", "share": 0.5, "nitrogen": 0}, "what": "one periodic stack of amorphous AlTaO₄ and Ge₇Sn(001), with two interfaces", "formula": "Al23Sn12Ta23Ge76O108", "method": "A stack is periodic, with two abrupt interfaces on Ge₇Sn(001), and has no native oxide, interlayer, hydrogen or fixed charge. The insulator has just enough extra anions to take the electrons of the faces' cut bonds. The channel is an unstrained, ordered cell of eight atoms, and not a random alloy. The insulator was melted and quenched between the faces by the learned potential PET-MAD, with every mass set to 25 u, under restraints that keep the channel whole, its back bonds free of anions, the anions apart and the film unpolarised. Then r²SCAN relaxed it for up to about eight steps at one k-point, with the channel's inner planes held, and lined up the two sides by the potentials at their atoms. The insulator's edges are medians over 6 cells of the glass alone, which PET-MAD quenched and r²SCAN relaxed. They are from PBE0 with 1/ε∞ of exact exchange, in one snapshot of PET-MAD's zero-point and 300 K vibrations. The channel's edges are HSE06's at r²SCAN's lattice, with the valence edge raised as spin–orbit coupling raises r²SCAN's. The code is our DFT code, but for the channel's lattice and spin–orbit shift and the glass's ε∞, which are VASP's.", "check_against_measurements": {"summary": "This method failed its check, against internal photoemission from one group on 12 channels and photoemission from seven groups on silicon. Between channels, a change in the insulator's conduction edge over the channel's valence edge was 0.68 eV off (root mean square), where 0.5 was allowed and predicting no change gives 0.70. A change of insulator was 0.69 eV off for electrons, against 0.64, and 0.87 for holes, against 0.92. Without silica, both were about twice as far off as predicting no change. Against internal photoemission, the conduction edges of insulators other than silica lay 0.5 eV too low on silicon, on average, and 0.5 eV too high on germanium. Barriers for holes were 0.7 eV too high on average, and Al₂O₃'s and HfO₂'s on silicon 0.9 to 2.3 eV too high. Nine of the alloy channels weren't compared, SiGe among them. The channel's gap, which the barrier for electrons subtracts, is unchecked, as are the density, the permittivity and the bonds.", "properties": {}}, "caveats": ["The potential feels no long-range field, and it sets where the ions near the interface end up, and so the interface's dipole. Melting eight pairs again in r²SCAN moved their mean barriers by up to 0.7 eV, and the standard errors leave that out.", "A stack has a gap if r²SCAN gives it over 0.3 eV at its one k-point. The others are averaged in, and the mean is unsound if they are the majority.", "By our own rule, a cell is partly crystallised if its cations' strongest Bragg peak is over half a perfect crystal's. Glassy ones have 0.15 to 0.4 of it, and some lie between.", "The hybrid's gaps of these glasses can miss those of real films by about 2 eV either way. Silica's is 9.9 eV against a measured 8.9 (Afanas'ev and Stesmans, 2000)."], "caution": "Some of these results are doubtful; see the notes after them.", "against_photoemission": "This very pair wasn't compared. In the check's Al₂O₃ on Ge₇Sn, the insulator's conduction edge over the channel's valence edge is within 0.1 eV of one group's measured value, and the barrier for holes is 0.97 eV above what follows from that group's gap of the insulator. This design may miss by another amount.", "this_stack": {"electron_barrier_ev": 2.481, "hole_barrier_ev": 3.861, "r2scan_gap_at_one_k_point_ev": 0.601}, "mean_of_all_stacks": {"electron_barrier_ev": 2.465, "hole_barrier_ev": 3.878, "percent_with_a_gap": 80.0}, "partly_crystallised": false, "strongest_bragg_peak_of_the_cations": 0.168, "mean_atom_of_the_channel_faces": {"bonds_to_insulator_anions": 2.062, "bonds_to_insulator_cations": 0.0, "bonds_along_the_face": 0.0, "share_with_under_four_bonds": 0.062}, "largest_force_left_ev_angstrom": 0.142, "quench_ps": 13.8, "structure_from_learned_potential": {"lattice_angstrom": [[11.592, 0.0, 0.0], [0.0, 11.592, 0.0], [0.0, 0.0, 33.227]], "sites_fractional": [["Ge", 0.032, 0.996, 0.4468], ["Ge", 0.209, 0.241, 0.444], ["Ge", 0.9839, 0.4749, 0.4592], ["Ge", 0.2698, 0.7771, 0.4383], ["Ge", 0.465, 0.9855, 0.4359], ["Ge", 0.757, 0.2801, 0.4381], ["Ge", 0.5178, 0.5017, 0.4295], ["Ge", 0.6823, 0.735, 0.4462], ["Ge", 0.0987, 0.384, 0.3974], ["Sn", 0.3668, 0.1493, 0.3931], ["Ge", 0.1333, 0.88, 0.3933], ["Sn", 0.3608, 0.6184, 0.3926], ["Ge", 0.6418, 0.3844, 0.3865], ["Sn", 0.8687, 0.1082, 0.4026], ["Ge", 0.6047, 0.8707, 0.3913], ["Sn", 0.8775, 0.6322, 0.4066], ["Ge", 0.9945, 0.2433, 0.3526], ["Ge", 0.2497, 0.0034, 0.3485], ["Ge", 0.0019, 0.7545, 0.3531], ["Ge", 0.2338, 0.4853, 0.3499], ["Ge", 0.5111, 0.2603, 0.348], ["Ge", 0.7416, 0.9908, 0.3512], ["Ge", 0.4942, 0.7448, 0.3474], ["Ge", 0.7623, 0.5135, 0.3488], ["Ge", 0.125, 0.125, 0.3067], ["Ge", 0.375, 0.375, 0.3067], ["Ge", 0.125, 0.625, 0.3067], ["Ge", 0.375, 0.875, 0.3067], ["Ge", 0.625, 0.125, 0.3067], ["Ge", 0.875, 0.375, 0.3067], ["Ge", 0.625, 0.625, 0.3067], ["Ge", 0.875, 0.875, 0.3067], ["Ge", 0.0041, 0.9959, 0.2645], ["Ge", 0.2459, 0.2541, 0.2645], ["Ge", 0.0041, 0.4959, 0.2645], ["Ge", 0.2459, 0.7541, 0.2645], ["Ge", 0.5041, 0.9959, 0.2645], ["Ge", 0.7459, 0.2541, 0.2645], ["Ge", 0.5041, 0.4959, 0.2645], ["Ge", 0.7459, 0.7541, 0.2645], ["Ge", 0.125, 0.375, 0.2195], ["Sn", 0.375, 0.125, 0.2195], ["Ge", 0.125, 0.875, 0.2195], ["Sn", 0.375, 0.625, 0.2195], ["Ge", 0.625, 0.375, 0.2195], ["Sn", 0.875, 0.125, 0.2195], ["Ge", 0.625, 0.875, 0.2195], ["Sn", 0.875, 0.625, 0.2195], ["Ge", 0.0041, 0.2541, 0.1744], ["Ge", 0.2459, 0.9959, 0.1744], ["Ge", 0.0041, 0.7541, 0.1744], ["Ge", 0.2459, 0.4959, 0.1744], ["Ge", 0.5041, 0.2541, 0.1744], ["Ge", 0.7459, 0.9959, 0.1744], ["Ge", 0.5041, 0.7541, 0.1744], ["Ge", 0.7459, 0.4959, 0.1744], ["Ge", 0.125, 0.125, 0.1323], ["Ge", 0.375, 0.375, 0.1323], ["Ge", 0.125, 0.625, 0.1323], ["Ge", 0.375, 0.875, 0.1323], ["Ge", 0.625, 0.125, 0.1323], ["Ge", 0.875, 0.375, 0.1323], ["Ge", 0.625, 0.625, 0.1323], ["Ge", 0.875, 0.875, 0.1323], ["Ge", 0.9911, 0.0106, 0.09], ["Ge", 0.2601, 0.2466, 0.0906], ["Ge", 0.0046, 0.4921, 0.0892], ["Ge", 0.2436, 0.7605, 0.0901], ["Ge", 0.5093, 0.9959, 0.0866], ["Ge", 0.7441, 0.257, 0.0908], ["Ge", 0.4965, 0.5021, 0.0882], ["Ge", 0.749, 0.748, 0.0893], ["Ge", 0.135, 0.3695, 0.05], ["Sn", 0.404, 0.145, 0.0395], ["Ge", 0.1259, 0.8958, 0.05], ["Sn", 0.355, 0.628, 0.0411], ["Ge", 0.6596, 0.4141, 0.0507], ["Sn", 0.8523, 0.1257, 0.0374], ["Ge", 0.6377, 0.8702, 0.0423], ["Sn", 0.8684, 0.6117, 0.0416], ["Ge", 0.0159, 0.2527, 0.0069], ["Ge", 0.2265, 0.0423, 0.0036], ["Ge", 0.0144, 0.7647, 0.0076], ["Ge", 0.2279, 0.4855, 0.9948], ["Ge", 0.5836, 0.2652, 0.0054], ["Ge", 0.8016, 0.9398, 0.994], ["Ge", 0.503, 0.7514, 0.0004], ["Ge", 0.7265, 0.5932, 0.9785], ["Ta", 0.6821, 0.7752, 0.6303], ["O", 0.4538, 0.8205, 0.9548], ["O", 0.5302, 0.3495, 0.8815], ["O", 0.059, 0.719, 0.6489], ["O", 0.1319, 0.1457, 0.7829], ["O", 0.5777, 0.625, 0.9833], ["Ta", 0.4277, 0.7512, 0.8948], ["O", 0.4619, 0.276, 0.6766], ["O", 0.2066, 0.1149, 0.8651], ["Al", 0.1685, 0.76, 0.6166], ["O", 0.3083, 0.3731, 0.5903], ["O", 0.7724, 0.7178, 0.9497], ["O", 0.6399, 0.1272, 0.6806], ["O", 0.3927, 0.9093, 0.8889], ["O", 0.5137, 0.615, 0.8778], ["O", 0.2468, 0.9918, 0.5455], ["Al", 0.2136, 0.282, 0.7842], ["Ta", 0.6141, 0.4797, 0.5829], ["O", 0.0187, 0.9472, 0.7632], ["O", 0.4933, 0.8221, 0.6057], ["Ta", 0.9132, 0.9279, 0.8056], ["Ta", 0.5964, 0.543, 0.7605], ["O", 0.718, 0.4623, 0.8602], ["O", 0.1251, 0.7915, 0.5639], ["O", 0.1691, 0.6257, 0.8594], ["O", 0.1035, 0.6455, 0.7805], ["O", 0.8683, 0.8931, 0.8684], ["O", 0.2913, 0.2831, 0.7392], ["O", 0.0966, 0.1902, 0.5917], ["Ta", 0.0598, 0.381, 0.6868], ["Ta", 0.2403, 0.6482, 0.8103], ["O", 0.2256, 0.0347, 0.7138], ["O", 0.0895, 0.2357, 0.7114], ["Al", 0.431, 0.2877, 0.5801], ["Ta", 0.613, 0.2791, 0.7058], ["O", 0.4643, 0.4034, 0.4644], ["Al", 0.0122, 0.9197, 0.889], ["Al", 0.8711, 0.518, 0.8672], ["O", 0.2842, 0.6534, 0.6149], ["O", 0.5936, 0.0149, 0.4675], ["O", 0.8285, 0.0916, 0.6127], ["O", 0.1483, 0.4909, 0.9486], ["O", 0.8075, 0.714, 0.6581], ["O", 0.7413, 0.4985, 0.7545], ["O", 0.2679, 0.0049, 0.9531], ["O", 0.339, 0.1669, 0.5832], ["Al", 0.2205, 0.7081, 0.5314], ["O", 0.3315, 0.5189, 0.8063], ["O", 0.354, 0.4083, 0.9766], ["O", 0.1067, 0.1288, 0.4397], ["Ta", 0.3927, 0.864, 0.7903], ["O", 0.1948, 0.7434, 0.4816], ["O", 0.9874, 0.9889, 0.5778], ["O", 0.6239, 0.8768, 0.6703], ["O", 0.4837, 0.8863, 0.7413], ["O", 0.5986, 0.6909, 0.7323], ["O", 0.1265, 0.4904, 0.7175], ["O", 0.0607, 0.9485, 0.8385], ["O", 0.5482, 0.3476, 0.6043], ["O", 0.9198, 0.6105, 0.7248], ["Ta", 0.0166, 0.5047, 0.7713], ["O", 0.0402, 0.0387, 0.9176], ["O", 0.9226, 0.4894, 0.6637], ["O", 0.7178, 0.4727, 0.9467], ["O", 0.296, 0.9822, 0.8012], ["Ta", 0.1626, 0.1456, 0.9173], ["Al", 0.2935, 0.5214, 0.5831], ["O", 0.2142, 0.5643, 0.5427], ["O", 0.0411, 0.9561, 0.497], ["Al", 0.2213, 0.2587, 0.6123], ["O", 0.3979, 0.8547, 0.4525], ["Ta", 0.9842, 0.1237, 0.6239], ["Ta", 0.7039, 0.3576, 0.9063], ["O", 0.6849, 0.9697, 0.7433], ["O", 0.332, 0.4345, 0.8887], ["O", 0.4768, 0.9867, 0.5467], ["Ta", 0.6142, 0.9469, 0.5164], ["Ta", 0.5501, 0.9979, 0.6994], ["Al", 0.4224, 0.6965, 0.5915], ["O", 0.4649, 0.2488, 0.5297], ["O", 0.7469, 0.0147, 0.5347], ["O", 0.2328, 0.2283, 0.4984], ["O", 0.2966, 0.6826, 0.9181], ["O", 0.6919, 0.1593, 0.9925], ["Al", 0.8355, 0.4806, 0.7139], ["Al", 0.8331, 0.9827, 0.5767], ["Ta", 0.4161, 0.41, 0.8401], ["Ta", 0.3334, 0.1246, 0.524], ["O", 0.8337, 0.06, 0.799], ["O", 0.3371, 0.2893, 0.8182], ["Al", 0.1718, 0.0447, 0.8211], ["O", 0.3575, 0.7547, 0.8378], ["O", 0.4091, 0.0155, 0.6717], ["Ta", 0.6452, 0.8144, 0.7689], ["Al", 0.0989, 0.9352, 0.5452], ["O", 0.9334, 0.2706, 0.6466], ["Al", 0.6388, 0.5904, 0.8492], ["O", 0.3839, 0.0672, 0.4758], ["O", 0.5598, 0.3136, 0.9537], ["O", 0.629, 0.6338, 0.6089], ["O", 0.6055, 0.815, 0.8921], ["O", 0.4819, 0.1273, 0.735], ["Ta", 0.0642, 0.0823, 0.7275], ["O", 0.0648, 0.0368, 0.6642], ["Al", 0.5555, 0.3361, 0.4987], ["O", 0.3051, 0.7493, 0.7663], ["Ta", 0.1283, 0.6479, 0.917], ["O", 0.4487, 0.5519, 0.5785], ["Ta", 0.4087, 0.3426, 0.9288], ["O", 0.9907, 0.5476, 0.9032], ["O", 0.7481, 0.9612, 0.9428], ["O", 0.9357, 0.3878, 0.7362], ["O", 0.6961, 0.2251, 0.7498], ["Al", 0.7757, 0.0961, 0.7499], ["O", 0.0552, 0.7851, 0.9039], ["O", 0.254, 0.8989, 0.6221], ["O", 0.1199, 0.3969, 0.7925], ["O", 0.5521, 0.8672, 0.8111], ["O", 0.8688, 0.3707, 0.4574], ["O", 0.6644, 0.2541, 0.4779], ["O", 0.9285, 0.8648, 0.9793], ["O", 0.5487, 0.4753, 0.8117], ["O", 0.7582, 0.8574, 0.5913], ["Ta", 0.7561, 0.8, 0.9017], ["Al", 0.0065, 0.4023, 0.927], ["Ta", 0.3555, 0.1831, 0.7033], ["O", 0.8705, 0.3768, 0.8973], ["O", 0.926, 0.5179, 0.8177], ["O", 0.5198, 0.0602, 0.9466], ["O", 0.7769, 0.661, 0.871], ["O", 0.6558, 0.8006, 0.4963], ["Al", 0.3696, 0.9059, 0.5772], ["O", 0.9579, 0.3551, 0.9744], ["O", 0.7134, 0.197, 0.9085], ["O", 0.6168, 0.4458, 0.5294], ["Al", 0.832, 0.3819, 0.6395], ["O", 0.0928, 0.2851, 0.9104], ["O", 0.1529, 0.3693, 0.6426], ["Al", 0.245, 0.0093, 0.6598], ["O", 0.9027, 0.0999, 0.7215], ["O", 0.6038, 0.6068, 0.4555], ["Al", 0.6626, 0.0937, 0.943], ["O", 0.806, 0.8188, 0.7863], ["O", 0.3263, 0.2112, 0.9271], ["O", 0.6396, 0.6671, 0.8034], ["O", 0.7654, 0.436, 0.5982], ["Al", 0.4112, 0.9669, 0.9369], ["O", 0.2589, 0.1652, 0.6536], ["O", 0.1081, 0.6968, 0.9737], ["O", 0.5382, 0.4173, 0.7303], ["O", 0.1293, 0.1572, 0.9831], ["O", 0.7347, 0.379, 0.6825], ["Al", 0.9451, 0.6566, 0.6736], ["O", 0.3522, 0.7717, 0.5505]]}, "structure_after_r2scan": {"lattice_angstrom": [[11.592, 0.0, 0.0], [0.0, 11.592, 0.0], [0.0, 0.0, 33.227]], "sites_fractional": [["Ge", 0.0306, 0.9912, 0.4448], ["Ge", 0.2073, 0.238, 0.4406], ["Ge", 0.9754, 0.4623, 0.4619], ["Ge", 0.2702, 0.769, 0.438], ["Ge", 0.4688, 0.9781, 0.4392], ["Ge", 0.752, 0.272, 0.437], ["Ge", 0.5176, 0.4931, 0.4291], ["Ge", 0.6883, 0.7236, 0.4455], ["Ge", 0.0935, 0.3861, 0.3961], ["Sn", 0.3737, 0.1398, 0.3938], ["Ge", 0.1332, 0.8734, 0.3935], ["Sn", 0.3626, 0.6125, 0.3929], ["Ge", 0.6414, 0.3792, 0.386], ["Sn", 0.868, 0.1051, 0.4023], ["Ge", 0.6095, 0.8674, 0.3917], ["Sn", 0.8836, 0.6211, 0.4047], ["Ge", 0.9943, 0.242, 0.3525], ["Ge", 0.2485, 0.0004, 0.3494], ["Ge", 0.0012, 0.7515, 0.3522], ["Ge", 0.233, 0.4841, 0.3492], ["Ge", 0.5092, 0.2586, 0.3476], ["Ge", 0.7417, 0.9889, 0.3508], ["Ge", 0.4949, 0.7436, 0.3484], ["Ge", 0.7599, 0.5106, 0.3485], ["Ge", 0.125, 0.125, 0.3067], ["Ge", 0.375, 0.375, 0.3067], ["Ge", 0.125, 0.625, 0.3067], ["Ge", 0.375, 0.875, 0.3067], ["Ge", 0.625, 0.125, 0.3067], ["Ge", 0.875, 0.375, 0.3067], ["Ge", 0.625, 0.625, 0.3067], ["Ge", 0.875, 0.875, 0.3067], ["Ge", 0.0041, 0.9959, 0.2645], ["Ge", 0.2459, 0.2541, 0.2645], ["Ge", 0.0041, 0.4959, 0.2645], ["Ge", 0.2459, 0.7541, 0.2645], ["Ge", 0.5041, 0.9959, 0.2645], ["Ge", 0.7459, 0.2541, 0.2645], ["Ge", 0.5041, 0.4959, 0.2645], ["Ge", 0.7459, 0.7541, 0.2645], ["Ge", 0.125, 0.375, 0.2195], ["Sn", 0.375, 0.125, 0.2195], ["Ge", 0.125, 0.875, 0.2195], ["Sn", 0.375, 0.625, 0.2195], ["Ge", 0.625, 0.375, 0.2195], ["Sn", 0.875, 0.125, 0.2195], ["Ge", 0.625, 0.875, 0.2195], ["Sn", 0.875, 0.625, 0.2195], ["Ge", 0.0041, 0.2541, 0.1744], ["Ge", 0.2459, 0.9959, 0.1744], ["Ge", 0.0041, 0.7541, 0.1744], ["Ge", 0.2459, 0.4959, 0.1744], ["Ge", 0.5041, 0.2541, 0.1744], ["Ge", 0.7459, 0.9959, 0.1744], ["Ge", 0.5041, 0.7541, 0.1744], ["Ge", 0.7459, 0.4959, 0.1744], ["Ge", 0.125, 0.125, 0.1323], ["Ge", 0.375, 0.375, 0.1323], ["Ge", 0.125, 0.625, 0.1323], ["Ge", 0.375, 0.875, 0.1323], ["Ge", 0.625, 0.125, 0.1323], ["Ge", 0.875, 0.375, 0.1323], ["Ge", 0.625, 0.625, 0.1323], ["Ge", 0.875, 0.875, 0.1323], ["Ge", 0.9953, 0.0071, 0.0906], ["Ge", 0.2597, 0.2482, 0.0904], ["Ge", 0.0041, 0.4924, 0.0898], ["Ge", 0.2439, 0.7606, 0.0906], ["Ge", 0.5086, 0.9974, 0.0865], ["Ge", 0.7428, 0.2569, 0.0905], ["Ge", 0.497, 0.4997, 0.0881], ["Ge", 0.7481, 0.7482, 0.0894], ["Ge", 0.1348, 0.3723, 0.05], ["Sn", 0.4042, 0.1479, 0.0386], ["Ge", 0.1295, 0.8965, 0.0494], ["Sn", 0.3565, 0.6299, 0.0411], ["Ge", 0.6605, 0.4156, 0.0499], ["Sn", 0.8624, 0.1265, 0.0402], ["Ge", 0.6379, 0.8715, 0.0423], ["Sn", 0.8711, 0.615, 0.0414], ["Ge", 0.019, 0.2538, 0.0069], ["Ge", 0.2291, 0.0441, 0.0033], ["Ge", 0.0145, 0.7694, 0.0082], ["Ge", 0.2277, 0.4897, 0.996], ["Ge", 0.5828, 0.2677, 0.0056], ["Ge", 0.8008, 0.9479, 0.9963], ["Ge", 0.5057, 0.7513, 0.0009], ["Ge", 0.7274, 0.5929, 0.9797], ["Ta", 0.6913, 0.7475, 0.6283], ["O", 0.4547, 0.8199, 0.9548], ["O", 0.5306, 0.3511, 0.8814], ["O", 0.0659, 0.7021, 0.6482], ["O", 0.1372, 0.1283, 0.7831], ["O", 0.5782, 0.6252, 0.9826], ["Ta", 0.4286, 0.7498, 0.8953], ["O", 0.466, 0.2486, 0.6789], ["O", 0.2106, 0.1086, 0.8658], ["Al", 0.1738, 0.7392, 0.6154], ["O", 0.3173, 0.3478, 0.5907], ["O", 0.7722, 0.7191, 0.9511], ["O", 0.6411, 0.109, 0.679], ["O", 0.3951, 0.907, 0.8884], ["O", 0.5195, 0.6178, 0.8783], ["O", 0.2414, 0.9804, 0.5422], ["Al", 0.2158, 0.2657, 0.7847], ["Ta", 0.6316, 0.4515, 0.5819], ["O", 0.0234, 0.9325, 0.7636], ["O", 0.5269, 0.7575, 0.6164], ["Ta", 0.9162, 0.9196, 0.8063], ["Ta", 0.6082, 0.5239, 0.759], ["O", 0.7156, 0.4686, 0.8595], ["O", 0.1334, 0.7728, 0.5624], ["O", 0.161, 0.6519, 0.8585], ["O", 0.1091, 0.6257, 0.778], ["O", 0.8694, 0.8984, 0.8682], ["O", 0.3031, 0.2612, 0.7421], ["O", 0.1081, 0.1644, 0.5918], ["Ta", 0.0692, 0.3612, 0.6867], ["Ta", 0.2384, 0.6509, 0.8101], ["O", 0.2343, 0.0126, 0.714], ["O", 0.1011, 0.2161, 0.7119], ["Al", 0.4415, 0.2629, 0.5818], ["Ta", 0.6221, 0.2675, 0.7007], ["O", 0.4604, 0.3976, 0.4646], ["Al", 0.013, 0.919, 0.8892], ["Al", 0.8727, 0.5158, 0.8661], ["O", 0.286, 0.6296, 0.6145], ["O", 0.5899, 0.9956, 0.4738], ["O", 0.8376, 0.0659, 0.6151], ["O", 0.1471, 0.4952, 0.9497], ["O", 0.8168, 0.6896, 0.6587], ["O", 0.7529, 0.4743, 0.7544], ["O", 0.2682, 0.0042, 0.9525], ["O", 0.3477, 0.141, 0.5829], ["Al", 0.2326, 0.6876, 0.5313], ["O", 0.3252, 0.5186, 0.8102], ["O", 0.3534, 0.4138, 0.9772], ["O", 0.1123, 0.1206, 0.4387], ["Ta", 0.4017, 0.8589, 0.7903], ["O", 0.2042, 0.7341, 0.483], ["O", 0.9917, 0.9664, 0.5769], ["O", 0.6467, 0.8619, 0.6691], ["O", 0.4963, 0.8579, 0.7401], ["O", 0.6177, 0.6711, 0.7311], ["O", 0.1359, 0.4704, 0.7172], ["O", 0.0673, 0.9391, 0.8392], ["O", 0.5588, 0.3218, 0.6055], ["O", 0.9281, 0.5876, 0.7234], ["Ta", 0.019, 0.4878, 0.7703], ["O", 0.0418, 0.0383, 0.9177], ["O", 0.9353, 0.4686, 0.661], ["O", 0.7206, 0.4765, 0.9457], ["O", 0.3108, 0.9803, 0.8037], ["Ta", 0.164, 0.1458, 0.9172], ["Al", 0.3071, 0.4967, 0.583], ["O", 0.2352, 0.5431, 0.5411], ["O", 0.0373, 0.9416, 0.4944], ["Al", 0.23, 0.2346, 0.6137], ["O", 0.3964, 0.8484, 0.4522], ["Ta", 0.9936, 0.0988, 0.6241], ["Ta", 0.6996, 0.3608, 0.9059], ["O", 0.6912, 0.9553, 0.7422], ["O", 0.335, 0.4375, 0.8892], ["O", 0.4882, 0.948, 0.5531], ["Ta", 0.6231, 0.9229, 0.5209], ["Ta", 0.5607, 0.9735, 0.6967], ["Al", 0.4257, 0.674, 0.5943], ["O", 0.4598, 0.2377, 0.5291], ["O", 0.7523, 0.0038, 0.5359], ["O", 0.2267, 0.2317, 0.4963], ["O", 0.295, 0.6831, 0.9172], ["O", 0.6859, 0.1609, 0.9916], ["Al", 0.842, 0.4599, 0.7117], ["Al", 0.8368, 0.9625, 0.5773], ["Ta", 0.415, 0.4041, 0.8392], ["Ta", 0.3215, 0.1281, 0.5229], ["O", 0.8381, 0.0513, 0.7972], ["O", 0.3328, 0.2818, 0.8204], ["Al", 0.1803, 0.0331, 0.8224], ["O", 0.3682, 0.7506, 0.837], ["O", 0.4173, 0.9855, 0.6698], ["Ta", 0.6521, 0.7989, 0.7677], ["Al", 0.0967, 0.9142, 0.5418], ["O", 0.9473, 0.2468, 0.6462], ["Al", 0.6515, 0.606, 0.8531], ["O", 0.3829, 0.059, 0.4797], ["O", 0.5607, 0.3208, 0.9537], ["O", 0.6771, 0.5961, 0.6035], ["O", 0.6121, 0.8152, 0.8929], ["O", 0.4788, 0.0872, 0.7364], ["Ta", 0.0698, 0.0629, 0.7274], ["O", 0.0729, 0.0137, 0.6651], ["Al", 0.5509, 0.3237, 0.4972], ["O", 0.298, 0.7548, 0.7675], ["Ta", 0.1249, 0.6502, 0.9178], ["O", 0.4617, 0.5302, 0.5823], ["Ta", 0.4074, 0.3467, 0.9296], ["O", 0.9952, 0.5439, 0.9017], ["O", 0.7484, 0.964, 0.944], ["O", 0.943, 0.3675, 0.7341], ["O", 0.6977, 0.2115, 0.7456], ["Al", 0.7798, 0.0825, 0.7478], ["O", 0.0384, 0.7829, 0.9072], ["O", 0.2603, 0.8807, 0.6197], ["O", 0.1185, 0.3774, 0.7917], ["O", 0.5623, 0.855, 0.8105], ["O", 0.8549, 0.3673, 0.4589], ["O", 0.6519, 0.2372, 0.4739], ["O", 0.9254, 0.8703, 0.9812], ["O", 0.5392, 0.4484, 0.8047], ["O", 0.7587, 0.8363, 0.5882], ["Ta", 0.7613, 0.8077, 0.9048], ["Al", 0.0045, 0.3993, 0.9257], ["Ta", 0.3599, 0.155, 0.7068], ["O", 0.869, 0.3782, 0.8959], ["O", 0.9292, 0.5092, 0.8166], ["O", 0.5195, 0.061, 0.9438], ["O", 0.7869, 0.6665, 0.8725], ["O", 0.671, 0.7837, 0.4962], ["Al", 0.3488, 0.9012, 0.5715], ["O", 0.9584, 0.3507, 0.973], ["O", 0.7138, 0.2012, 0.9086], ["O", 0.6208, 0.4261, 0.5279], ["Al", 0.8488, 0.3587, 0.6362], ["O", 0.0939, 0.2848, 0.909], ["O", 0.1632, 0.3468, 0.6428], ["Al", 0.2578, 0.9865, 0.6599], ["O", 0.9095, 0.0854, 0.7202], ["O", 0.6019, 0.6015, 0.454], ["Al", 0.6617, 0.0973, 0.943], ["O", 0.8124, 0.8085, 0.787], ["O", 0.3246, 0.2149, 0.9284], ["O", 0.6427, 0.6501, 0.8028], ["O", 0.7801, 0.3877, 0.5925], ["Al", 0.4116, 0.9662, 0.9363], ["O", 0.2695, 0.1413, 0.6542], ["O", 0.1097, 0.7013, 0.9739], ["O", 0.5536, 0.4099, 0.7225], ["O", 0.1319, 0.1585, 0.9827], ["O", 0.7479, 0.3629, 0.6782], ["Al", 0.9529, 0.6352, 0.6723], ["O", 0.3605, 0.7561, 0.5542]]}, "definitions": "The barrier for holes is the channel's valence edge less the insulator's, and that for electrons is the insulator's conduction edge less the channel's. By our own rule, the glass's valence edge passes over one filled level for every 20 anions, which in oxides usually puts it 0.2 to 0.7 eV under the highest, and with nitrogen can put it further. Its conduction edge passes over up to as many empty levels that are spread over fewer than ten atoms.", "notes_on_the_results": {"caveats": ["The channel has next to no gap in this calculation, and any that the real one has would lower the barrier for electrons."]}, "run_times": ["r²SCAN and HSE06 on the channel's crystal in our DFT code (8 atoms): 55 s on 16 vCPUs (Intel Xeon).", "melt, quench and vibrations of the glass with PET-MAD, 6 runs (108 atoms): 1,697 to 1,790 s each on 4 vCPUs (AMD EPYC).", "r²SCAN relaxation of the glass in our DFT code, 6 runs (108 atoms): 125 to 575 s each on 16 vCPUs (AMD EPYC).", "levels of the glass in our DFT code, once with HSE06 and twice with dielectric-dependent PBE0, 6 runs (108 atoms): 189 to 618 s each on 16 vCPUs (AMD EPYC, Intel Xeon).", "melt and quench of the insulator on the channel with PET-MAD, 10 runs (242 atoms): 576 to 2,138 s each on 16 vCPUs (AMD EPYC, Intel Xeon).", "r²SCAN relaxation of the stack in our DFT code, 10 runs (242 atoms): 226 to 485 s each on 16 vCPUs (AMD EPYC, Intel Xeon)."]}